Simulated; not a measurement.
{"formula": "Zr3Cu2In3", "space_group": "P-62m", "property": "relaxed structure and formation energy", "method": {"name": "r²SCAN", "program": "dft", "known_error": "On alloys and other crystals with few anions or none in our tests, it missed measured formation enthalpies by 0.05 eV per atom and volumes by 1.5% on average. Its competing phases and elements may have used any of our builds. Put on one zero, their energies agreed within 0.13 meV per atom in nine of ten, but about one magnetic run in fifty ended in another state."}, "notes": ["A learned potential took the relaxation's first steps, and DFT finished it. No distortion of lower symmetry was looked for, except any that an order of spins or orbitals brings, so the crystal may be unstable against one.", "The hull is built from a list of measured and predicted phases of these elements, in the same method. Most of those were relaxed by a learned potential and then loosely by DFT, which in a few left the potential's cell as it was.", "In our tests the cohesive energies of 22 transition metals missed by 0.4 eV per atom on average, and a compound carries its elements' errors in proportion.", "The states at the Fermi level are averaged over about 0.1 eV.", "The formation energy is relative to ω-Zr (lower in r²SCAN than its usual form), fcc Cu and tetragonal In.", "Our list of phases has no other structure of this formula, so none was compared."], "values": {"formation_energy_eV_per_atom": -0.334, "energy_above_hull_meV_per_atom": 31, "cohesive_energy_eV_per_atom": 4.34, "band_gap_eV": 0.0, "states_at_fermi_level_per_eV_per_atom": 0.73, "unenhanced_sommerfeld_coefficient_mJ_per_K2_per_mol_of_atoms": 1.72, "density_g_per_cm3": 7.9, "volume_Å3_per_atom": 19.59, "magnetic_order": "none", "dimensions_of_bonding": 3, "is_polar": false, "nearest_neighbours_Å": {"Zr–Cu": 2.78, "Cu–In": 2.87}, "neighbours": {"Zr": "4 Cu at 2.78 Å, 6 In (2 at 3.06 and 4 at 3.12 Å) and 2 Zr at 3.34 Å", "Cu": "6 Zr at 2.78 Å and 3 In at 2.87 Å", "In": "2 Cu at 2.87 Å, 4 In (2 at 3.04 and 2 at 3.34 Å) and 6 Zr (2 at 3.06 and 4 at 3.12 Å)"}, "shortest_distances_of_other_pairs_Å": {"Cu–Cu": 3.34}, "lowest_mixture_of_other_formulas": [{"formula": "Zr2In3", "space_group": "P4/m", "share_of_atoms": 0.417, "formation_energy_eV_per_atom": -0.42, "structure_is_from": "Alexandria"}, {"formula": "Zr2Cu2In", "space_group": "P4_2/mnm", "share_of_atoms": 0.417, "formation_energy_eV_per_atom": -0.344, "structure_is_from": "OQMD"}, {"formula": "Cu2ZrIn", "space_group": "Fm-3m", "share_of_atoms": 0.167, "formation_energy_eV_per_atom": -0.281, "structure_is_from": "the Materials Project"}], "energy_above_that_mixture_meV_per_atom": 31}, "structure": {"cell": {"a": 7.363, "c": 3.338}, "sites": [["Zr", "3f", 0.4125, 0, 0], ["Cu", "2d", "1/3", "2/3", 0.5], ["In", "3g", 0.7612, 0, 0.5]], "relaxed_in": "r²SCAN", "before_relaxation": {"source": "a calculated one from the Alexandria database", "space_group": "P-62m", "cell": {"a": 7.471, "c": 3.309}, "sites": [["Zr", "3f", 0.4111, 0, 0], ["Cu", "2d", "1/3", "2/3", 0.5], ["In", "3g", 0.7622, 0, 0.5]]}}, "notes_on_the_results": {"notes": ["The relaxed crystal is itself among the listed phases, one from Alexandria.", "No lower state came from starting with parallel or opposed spins."]}, "run_times": {"relaxation_and_ground_state": ["The learned potential PET-MAD, first guess at the structure, which DFT may not use (8 atoms): 11 s on 4 vCPUs (AMD EPYC).", "r²SCAN single point, 11 runs: from 8 s (8 atoms, 275 k-points, light settings) to 37 s (16 atoms, 150 k-points, spin-polarised, light settings) on 4 vCPUs (AMD EPYC), summing to 3.5 min.", "r²SCAN single point, 3 runs (16 atoms, spin-polarised, light settings): from 24 s (216 k-points) to 37 s (198 k-points) on 16 vCPUs (AMD EPYC), summing to 88 s.", "r²SCAN relaxation (8 atoms, 275 k-points, 5 steps): 22 s on 4 vCPUs (AMD EPYC).", "r²SCAN single point with band energies (8 atoms, 324 k-points, bands at 144 k-points): 35 s on 4 vCPUs (AMD EPYC).", "Together these used 42 vCPU-minutes."]}}